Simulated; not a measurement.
{"formula": "Ag3F2", "space_group": "I4/mmm", "property": "plasma frequency and Fermi velocity", "method": {"name": "r²SCAN", "program": "The DFT code and BoltzTraP2 26.3.1", "known_error": "In our tests on 28 metals, its plasma frequencies missed the measured ones by 13% in the median and were mostly too high, most of all in the magnets Fe and FeSn, at 1.7 and 2.6 times the measured."}, "notes": ["BoltzTraP2 interpolated the bands from 799 irreducible k-points. The sums over the Fermi surface are at 300 K, without spin–orbit coupling. The plasma frequency is Drude's, unscreened. All electrons are taken to have one mean free path λ, which isn't calculated. Correlations that make electrons heavier are left out."], "caution": "The crystal's structure or ground state is in some doubt; see the notes after the results.", "values": {"plasma_frequency_eV": 3.8, "rms_fermi_velocity_1e5_m_per_s": 9.33, "resistivity_times_mean_free_path_1e-16_ohm_m2": 31.9, "lowest_plasma_frequency_eV": 1.58, "highest_plasma_frequency_eV": 4.52, "resistivity_times_mean_free_path_along_best_axis_1e-16_ohm_m2": 22.9, "resistivity_times_mean_free_path_along_worst_axis_1e-16_ohm_m2": 152}, "structure": {"cell": {"a": 2.915, "c": 16.456}, "sites": [["Ag", "2a", 0, 0, 0], ["Ag", "4e", 0, 0, 0.1892], ["F", "4e", 0, 0, 0.4063]], "relaxed_in": "r²SCAN", "starting_structure": "a calculated one from the Alexandria database"}, "ground_state": {"method": "r²SCAN", "program": "dft", "energy_above_hull_meV_per_atom": 34, "magnetic_order": "none"}, "notes_on_the_results": {"notes": ["The plasma frequency is 4.52 eV in the ab plane and 1.58 along c, with a root mean square of 3.80. On their own k-mesh, these sums have 0.089 states per eV and atom at the Fermi level.", "The resistivity times λ is 22.9 × 10⁻¹⁶ Ω m² in the ab plane and 152 along c, with a harmonic mean of 31.9.", "The remaining notes are on the crystal's structure and ground state.", "The crystal's relaxation moved far from the starting structure.", "The crystal's relaxation began in space group C2/m with 5 atoms in the primitive cell, and ended within 0.03 Å of the higher symmetry of space group I4/mmm.", "Another structure of this formula, one from our own calculations in space group C2/m, lies 31 meV per atom below the crystal."]}, "run_times": {"this_property": ["r²SCAN single point with band energies, 2 runs (5 atoms, 675 k-points): 16 s (bands at 282 k-points) and 21 s (bands at 320 k-points) on 4 vCPUs (AMD EPYC).", "r²SCAN single point with band energies (5 atoms, 675 k-points, bands at 799 k-points): 9 s on 16 vCPUs (AMD EPYC).", "BoltzTraP2, band interpolation and Boltzmann transport, 2 runs (5 atoms, 2 bands): 6 s (282 irreducible k-points) and 7 s (799 irreducible k-points) on 4 vCPUs (Intel Xeon).", "Together these used 5.7 vCPU-minutes."]}}